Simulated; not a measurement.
{"material": "Cu(001) on MgF₂(110) (rutile structure)", "family": "metal films on oxides and halides", "design": {"metal": "Cu(001)", "substrate": "MgF2(110)"}, "interface": "Cu(001) on MgF₂(110) (rutile structure)", "metal_structure": "fcc", "model": "A clean film on a clean face, at 0 K. It is strained to a common cell with at least six of its atoms to a layer, and never to a smaller one or a multiple of that, even where the two lattices match, so it usually meets the face at many different sites. The work of adhesion is the work to part them, or twice the metal's surface energy if that is less. The contact angle follows from it by the Young–Dupré equation.", "method": "r²SCAN+rVV10 with PAW at 450 eV, in the DFT code. The learned potential PET-MAD searched for the face's reconstruction and the film's placing, and DFT relaxed the lowest that it found, with the ceramic's lower half held and the film's outer layers rigid. There is no dipole correction. Each material's crystal and surface energy, and an insulator's band edges, were calculated once beforehand, and aren't among this design's timed runs.", "check_against_measurements": {"summary": "The work of adhesion was compared with published wetting, mostly read at second hand (Harding 1970, Ogino 1973, Li 1992, Gladkikh 2015, and others). Nearly all is of liquid drops, whose works were divided by 0.78, the median ratio of the liquids' measured tensions to the calculated surface energies. On 46 pairs, changes were 0.73 J/m² off, against 0.84 for predicting none, but changes of substrate alone were no better than predicting none, and Fe, Co and Ni on silica came out about 1 J/m² too low. So the least change is supported only for a change of metal. A single contact angle, fitted to all pairs, does better, at 0.60. Pairs that reacted in the laboratory were left out, though some are allowed here, such as Ti on MgO. The angle was not scored, and the height and the barrier are unchecked. Three pairs that were found later, on Y₂O₃ and BaTiO₃, were missed by 0.4 to 0.6 J/m², and leave those figures nearly as they are. Only 16 of the listed crystals were compared, so the rest are unchecked, as are films of Sb, Bi and compounds.", "properties": {"work of adhesion": {"bar": "missed, with an error in a change of 0.73 J/m² where at most 0.45 was allowed, and 73% of signs right where 80% were needed", "least_change_taken_as_resolved": "0.8 J/m²"}}, "failed": {"a work of adhesion's change between two substrates": "an error in a change of 0.68 J/m², against a bar of 0.45 and 0.60 for predicting no change"}}, "work_of_adhesion_J_per_m2": 0.58, "work_to_part_J_per_m2": 0.58, "work_to_part_before_sides_relax_J_per_m2": 0.7, "work_to_part_by_PET_MAD_J_per_m2": 0.39, "contact_angle_degrees": 136, "metal_surface_energy_J_per_m2": 2.02, "ceramic_surface_energy_mean_of_both_faces_J_per_m2": 0.91, "first_layer_above_highest_ceramic_atom_angstrom": 2.03, "first_layer_to_nearest_ceramic_atom": {"Cu–F": {"least_angstrom": 2.23, "mean_angstrom": 2.85}, "Cu–Mg": {"least_angstrom": 3.27, "mean_angstrom": 3.52}}, "in_the_top_angstrom_of_a_cell_of_the_bare_face": "1 F", "area_angstrom2": 79.1, "film_principal_strains": [0.0143, -0.0534], "angle_as_laid_between_film_shortest_in_plane_bond_and_face_shortest_repeat_degrees": 12.1, "k_mesh": [3, 3, 1], "electron_barrier_with_HSE06_edges_eV": 2.79, "ceramic_HSE06_gap_on_its_mesh_eV": 9.54, "barrier_range_over_the_middle_atoms_eV": 1.16, "barrier_definition": "The bulk's HSE06 conduction edge, lined up on the electrostatic potential at the slab's middle atoms, less the slab's r²SCAN+rVV10 Fermi level. The range is the span of those atoms' line-ups. That span is between single sites of a thin, relaxed slab, and isn't the mean's error. In 173 test designs the innermost atoms alone moved the mean by at most about 0.25 eV.", "bulk_HSE06_and_r2SCAN_edges_seconds_on_16_CPUs": 7, "structure_relaxed_by_PET_MAD": {"cell_angstrom": [[-6.511, 6.076, 0.0], [-6.511, -6.076, 0.0], [0.0, 0.0, 27.514]], "elements": ["F", "F", "F", "F", "Mg", "Mg", "Mg", "Mg", "Mg", "Mg", "Mg", "Mg", "F", "F", "F", "F", "F", "F", "F", "F", "F", "F", "F", "F", "F", "F", "F", "F", "Mg", "Mg", "Mg", "Mg", "Mg", "Mg", "Mg", "Mg", "F", "F", "F", "F", "F", "F", "F", "F", "F", "F", "F", "F", "F", "F", "F", "F", "Mg", "Mg", "Mg", "Mg", "Mg", "Mg", "Mg", "Mg", "F", "F", "F", "F", "F", "F", "F", "F", "F", "F", "F", "F", "Cu", "Cu", "Cu", "Cu", "Cu", "Cu", "Cu", "Cu", "Cu", "Cu", "Cu", "Cu", "Cu", "Cu", "Cu", "Cu", "Cu", "Cu", "Cu", "Cu", "Cu", "Cu", "Cu", "Cu", "Cu", "Cu", "Cu", "Cu", "Cu", "Cu", "Cu", "Cu", "Cu", "Cu", "Cu", "Cu", "Cu", "Cu", "Cu", "Cu", "Cu", "Cu", "Cu", "Cu", "Cu", "Cu", "Cu", "Cu", "Cu", "Cu", "Cu", "Cu"], "positions_angstrom": [[-3.255, 3.034, 5.5], [-3.255, -0.004, 5.5], [-9.766, -0.004, 5.5], [-9.766, 3.034, 5.5], [-9.764, -1.523, 6.635], [-3.253, 1.515, 6.635], [-9.764, 1.515, 6.635], [-3.253, -1.523, 6.635], [-6.509, -3.041, 6.85], [-6.509, 6.073, 6.85], [-6.509, -0.003, 6.85], [-6.509, 3.035, 6.85], [-5.281, 4.554, 6.673], [-5.281, 1.516, 6.673], [-5.281, -4.56, 6.673], [-5.281, -1.522, 6.673], [-7.736, -1.522, 6.669], [-7.736, -4.56, 6.669], [-7.736, 1.516, 6.669], [-7.736, 4.554, 6.669], [-9.764, -3.04, 8.052], [-3.253, -0.002, 8.052], [-9.764, -0.002, 8.052], [-9.764, 3.036, 8.052], [-6.511, -3.039, 8.766], [-13.022, -0.0, 8.766], [-6.511, -0.0, 8.766], [-6.511, 3.038, 8.766], [-6.511, -1.519, 10.04], [-6.511, -4.557, 10.04], [-6.511, 1.519, 10.04], [-6.511, 4.557, 10.04], [-3.256, 3.038, 10.04], [-3.256, -0.0, 10.04], [-9.767, 0.0, 10.04], [-3.256, -3.038, 10.04], [-8.483, -1.519, 10.04], [-1.971, 1.519, 10.04], [-8.483, 1.519, 10.04], [-1.971, -1.519, 10.04], [-11.052, -1.519, 10.04], [-4.54, 1.519, 10.04], [-11.052, 1.519, 10.04], [-4.54, -1.519, 10.04], [-6.516, -3.034, 11.354], [-6.509, 6.07, 11.354], [-6.516, 0.005, 11.364], [-6.51, 3.032, 11.364], [-9.773, -3.038, 12.03], [-3.262, -0.001, 12.023], [-9.756, -0.003, 12.029], [-9.754, 3.039, 12.022], [-9.764, -1.52, 13.34], [-3.24, 1.512, 13.32], [-9.778, 1.526, 13.316], [-3.254, -1.519, 13.313], [-6.517, -3.037, 13.311], [-13.013, -0.004, 13.309], [-6.512, 0.003, 13.322], [-6.505, 3.033, 13.322], [-5.244, 4.543, 13.405], [-5.24, 1.513, 13.425], [-5.253, -4.552, 13.366], [-5.25, -1.51, 13.388], [-7.772, -1.507, 13.409], [-7.764, -4.566, 13.371], [-7.776, 1.524, 13.428], [-7.767, 4.546, 13.394], [-3.189, 3.013, 14.559], [-3.19, -0.02, 14.558], [-9.825, 0.026, 14.556], [-9.832, 3.053, 14.555], [-17.279, -2.926, 16.513], [-19.736, -3.408, 16.56], [-12.776, 0.346, 16.561], [-15.23, -0.14, 16.517], [-17.826, -0.564, 16.589], [-20.233, -1.092, 16.577], [-22.767, -1.536, 16.666], [-15.724, 2.229, 16.571], [-18.315, 1.778, 16.593], [-20.707, 1.236, 16.59], [-16.783, -5.297, 16.567], [-18.791, 4.106, 16.579], [-14.683, -2.499, 16.593], [-15.768, -3.875, 18.352], [-18.241, -4.339, 18.362], [-11.262, -0.598, 18.394], [-13.776, -1.053, 18.379], [-16.254, -1.534, 18.345], [-18.73, -2.013, 18.376], [-21.244, -2.467, 18.394], [-14.265, 1.274, 18.364], [-16.742, 0.808, 18.353], [-19.253, 0.331, 18.408], [-21.758, -0.125, 18.385], [-17.262, 3.135, 18.387], [-19.767, 2.678, 18.41], [-17.255, -2.935, 20.234], [-19.76, -3.403, 20.234], [-12.747, 0.337, 20.234], [-15.252, -0.131, 20.234], [-17.756, -0.598, 20.234], [-20.26, -1.066, 20.234], [-22.765, -1.533, 20.234], [-15.752, 2.206, 20.234], [-18.257, 1.739, 20.234], [-20.761, 1.271, 20.234], [-16.754, -5.272, 20.234], [-18.758, 4.076, 20.234], [-14.751, -2.468, 20.234], [-15.752, -3.87, 22.014], [-18.257, -4.338, 22.014], [-11.244, -0.598, 22.014], [-13.749, -1.066, 22.014], [-16.253, -1.533, 22.014], [-18.758, -2.001, 22.014], [-21.262, -2.468, 22.014], [-14.25, 1.271, 22.014], [-16.754, 0.804, 22.014], [-19.259, 0.337, 22.014], [-21.763, -0.131, 22.014], [-17.255, 3.141, 22.014], [-19.76, 2.674, 22.014]]}, "structure_relaxed_by_DFT": {"cell_angstrom": [[-6.511, 6.076, 0.0], [-6.511, -6.076, 0.0], [0.0, 0.0, 27.514]], "elements": ["F", "F", "F", "F", "Mg", "Mg", "Mg", "Mg", "Mg", "Mg", "Mg", "Mg", "F", "F", "F", "F", "F", "F", "F", "F", "F", "F", "F", "F", "F", "F", "F", "F", "Mg", "Mg", "Mg", "Mg", "Mg", "Mg", "Mg", "Mg", "F", "F", "F", "F", "F", "F", "F", "F", "F", "F", "F", "F", "F", "F", "F", "F", "Mg", "Mg", "Mg", "Mg", "Mg", "Mg", "Mg", "Mg", "F", "F", "F", "F", "F", "F", "F", "F", "F", "F", "F", "F", "Cu", "Cu", "Cu", "Cu", "Cu", "Cu", "Cu", "Cu", "Cu", "Cu", "Cu", "Cu", "Cu", "Cu", "Cu", "Cu", "Cu", "Cu", "Cu", "Cu", "Cu", "Cu", "Cu", "Cu", "Cu", "Cu", "Cu", "Cu", "Cu", "Cu", "Cu", "Cu", "Cu", "Cu", "Cu", "Cu", "Cu", "Cu", "Cu", "Cu", "Cu", "Cu", "Cu", "Cu", "Cu", "Cu", "Cu", "Cu", "Cu", "Cu", "Cu", "Cu"], "positions_angstrom": [[-3.255, 3.034, 5.5], [-3.255, -0.004, 5.5], [-9.766, -0.004, 5.5], [-9.766, 3.034, 5.5], [-9.764, -1.523, 6.635], [-3.253, 1.515, 6.635], [-9.764, 1.515, 6.635], [-3.253, -1.523, 6.635], [-6.509, -3.041, 6.85], [-6.509, 6.073, 6.85], [-6.509, -0.003, 6.85], [-6.509, 3.035, 6.85], [-5.281, 4.554, 6.673], [-5.281, 1.516, 6.673], [-5.281, -4.56, 6.673], [-5.281, -1.522, 6.673], [-7.736, -1.522, 6.669], [-7.736, -4.56, 6.669], [-7.736, 1.516, 6.669], [-7.736, 4.554, 6.669], [-9.764, -3.04, 8.052], [-3.253, -0.002, 8.052], [-9.764, -0.002, 8.052], [-9.764, 3.036, 8.052], [-6.511, -3.039, 8.766], [-13.022, -0.0, 8.766], [-6.511, -0.0, 8.766], [-6.511, 3.038, 8.766], [-6.511, -1.519, 10.04], [-6.511, -4.557, 10.04], [-6.511, 1.519, 10.04], [-6.511, 4.557, 10.04], [-3.256, 3.038, 10.04], [-3.256, 0.0, 10.04], [-9.767, 0.0, 10.04], [-3.256, -3.038, 10.04], [-8.483, -1.519, 10.04], [-1.971, 1.519, 10.04], [-8.483, 1.519, 10.04], [-1.971, -1.519, 10.04], [-11.052, -1.519, 10.04], [-4.54, 1.519, 10.04], [-11.052, 1.519, 10.04], [-4.54, -1.519, 10.04], [-6.514, -3.035, 11.334], [-6.509, 6.073, 11.334], [-6.513, 0.003, 11.338], [-6.509, 3.035, 11.339], [-9.772, -3.038, 12.002], [-3.261, -0.001, 12.0], [-9.761, -0.002, 12.002], [-9.761, 3.038, 11.999], [-9.766, -1.52, 13.319], [-3.248, 1.512, 13.308], [-9.773, 1.524, 13.306], [-3.255, -1.52, 13.303], [-6.514, -3.037, 13.312], [-13.019, -0.004, 13.312], [-6.512, 0.001, 13.318], [-6.508, 3.035, 13.319], [-5.248, 4.549, 13.345], [-5.246, 1.515, 13.354], [-5.253, -4.554, 13.319], [-5.25, -1.514, 13.328], [-7.772, -1.512, 13.343], [-7.768, -4.563, 13.319], [-7.775, 1.521, 13.352], [-7.771, 4.55, 13.328], [-3.214, 3.02, 14.525], [-3.218, -0.016, 14.53], [-9.803, 0.017, 14.523], [-9.802, 3.05, 14.528], [-17.299, -2.931, 16.522], [-19.747, -3.409, 16.555], [-12.766, 0.345, 16.556], [-15.21, -0.133, 16.522], [-17.83, -0.574, 16.556], [-20.239, -1.088, 16.556], [-22.765, -1.533, 16.65], [-15.721, 2.227, 16.576], [-18.314, 1.768, 16.571], [-20.71, 1.245, 16.57], [-16.787, -5.293, 16.575], [-18.784, 4.1, 16.558], [-14.679, -2.49, 16.556], [-15.756, -3.868, 18.331], [-18.246, -4.34, 18.356], [-11.264, -0.603, 18.374], [-13.773, -1.057, 18.365], [-16.255, -1.532, 18.32], [-18.736, -2.009, 18.363], [-21.246, -2.462, 18.375], [-14.263, 1.276, 18.357], [-16.754, 0.803, 18.331], [-19.252, 0.332, 18.387], [-21.751, -0.121, 18.364], [-17.271, 3.132, 18.364], [-19.77, 2.679, 18.388], [-17.256, -2.935, 20.206], [-19.761, -3.402, 20.206], [-12.749, 0.337, 20.206], [-15.253, -0.13, 20.206], [-17.757, -0.598, 20.206], [-20.262, -1.065, 20.206], [-22.766, -1.533, 20.206], [-15.754, 2.207, 20.206], [-18.258, 1.739, 20.206], [-20.763, 1.272, 20.206], [-16.756, -5.272, 20.206], [-18.759, 4.076, 20.206], [-14.752, -2.468, 20.206], [-15.754, -3.87, 21.986], [-18.258, -4.337, 21.986], [-11.246, -0.598, 21.986], [-13.75, -1.065, 21.986], [-16.255, -1.533, 21.986], [-18.759, -2.0, 21.986], [-21.264, -2.468, 21.986], [-14.251, 1.272, 21.986], [-16.756, 0.804, 21.986], [-19.26, 0.337, 21.986], [-21.764, -0.13, 21.986], [-17.256, 3.142, 21.986], [-19.761, 2.674, 21.986]]}, "run_times": ["search of a film's placings with PET-MAD (124 atoms): 43 s on 16 vCPUs (Intel Xeon).", "r²SCAN+rVV10 relaxation of a slab, 5 runs (52 to 124 atoms): 44 to 247 s each on 16 vCPUs (AMD EPYC, Intel Xeon).", "r²SCAN+rVV10 levels of a slab (124 atoms): 116 s on 16 vCPUs (Intel Xeon)."]}